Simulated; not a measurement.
{"formula": "CdCl2", "space_group": "R-3m", "property": "relaxed structure and ground state", "method": {"name": "PBE", "program": "dft", "in_general": "The crystal is relaxed with density functional theory in a plane-wave PAW code, using PBE, a GGA functional, with spin. DFT starts from a learned potential's guess (PET-MAD or PET-OMat) where that lies near the starting structure, and from the starting structure too where the guess goes far. A few collinear magnetic orders are tried wherever a moment survives, and the relaxation keeps the starting symmetry unless such an order lowers it. All this is at 0 K, for perfectly ordered crystals, without zero-point energy, spin–orbit coupling, a Hubbard U or long-range dispersion forces."}, "values": {"volume_Å3_per_atom": 29.7, "density_g_per_cm3": 3.42, "formation_energy_eV_per_atom": -1.143, "band_gap_eV": 3.65, "least_direct_gap_eV": 3.67, "magnetic_order": "none"}, "structure": {"cell": {"a": 3.908, "c": 20.217}, "sites": [["Cd", "3a", 0, 0, 0], ["Cl", "6c", 0, 0, 0.2624]], "relaxed_in": "PBE", "starting_structure": "a measured one from the Crystallography Open Database", "before_relaxation": {"space_group": "R-3m", "cell": {"a": 3.853, "c": 17.458}, "sites": [["Cd", "3a", 0, 0, 0], ["Cl", "6c", 0, 0, 0.25]]}}, "measured": ["Measured at an unlisted temperature: a = 3.853 Å and c = 17.458 Å (Zeitschrift für Kristallographie 74, 546, 1930; COD 1011332). Cells that old were often given in kX units, and so may be 0.2% too short. The relaxed volume is 19.1% larger. In the measured cell, the relaxed fractional coordinates put every atom within 0.22 Å of its measured place."], "notes_on_the_results": {"notes": ["Relaxed CdCl₂: space group R-3m, 3 atoms in the primitive cell, 29.70 Å³ per atom, 3.42 g/cm³", "Neighbours: Cd has 6 Cl at 2.67 Å [CdCl₆ octahedron, angles 86 to 94°]. Cl has 3 Cd at 2.67 Å. The shortest Cd–Cd distance is 3.91 Å.", "The strongest bonds, judged by their lengths, form layers, and the shortest contact between those is Cl–Cl at 4.48 Å.", "Formation energy: −1.143 eV per atom, from hcp Cd (space group P6_3/mmc) and Cl₂ molecules.", "Magnetism: no moments survive from a start with parallel spins.", "Band gap (PBE): 3.65 eV, indirect, from the zone-boundary point k = (0, 0, 1.5) to Γ. The least direct gap is 3.67 eV, at Γ. Here k is in the reciprocal axes of the conventional cell."]}, "run_times": {"this_calculation": ["PBE single point (3 atoms, 108 k-points, spin-polarised): 5 s on 4 vCPUs (Intel Xeon).", "PBE relaxation, 3 runs (3 atoms): from 2 s (108 k-points, 2 steps) to 5 s (108 k-points, 13 steps) on 4 vCPUs (Intel Xeon), summing to 10 s.", "PBE single point with band energies, 2 runs (3 atoms, 108 k-points): 1 s (bands at 36 k-points) and 2 s (bands at 81 k-points) on 4 vCPUs (Intel Xeon).", "Together these used 72 vCPU-seconds."]}}